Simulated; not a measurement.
{"material": "monolayer ZrSe₃ on Sb(01-12)", "family": "contacts to monolayer semiconductors", "design": {"channel": "ZrSe3", "contact": "Sb", "face": "(01-12)"}, "system": "monolayer ZrSe₃ on Sb(01-12)", "channel": "ZrSe₃", "contact": "Sb", "contact_structure": "arsenic type", "contact_face": "(01-12)", "method": "One unstrained sheet on a slab of the contact, relaxed in r²SCAN+rVV10 by our DFT code, with 0.1 eV of Gaussian smearing, from a structure that the learned potential PET-MAD had chosen and relaxed. The Fermi level and the electrostatic potential are from r²SCAN+rVV10 single points in our DFT code. The work of separation is from r²SCAN+rVV10 single points on the whole and its two parts, in our DFT code. The free sheet's HSE06 band edges, from our DFT code, with corrections for spin–orbit coupling and the k-mesh from r²SCAN+rVV10 in VASP 6.6.1 (our patched build), are placed by the electrostatic potential at the sheet's innermost atoms. The values are the cells' weighted mean. The sheet can shift the work function even of this contact's underside, so that is taken from a single point on each bare slab, with the contact's atoms left in place, in r²SCAN+rVV10 in our DFT code. The change in the vacuum level is counted from that bare underside too, so it includes any change that the sheet makes by moving the contact's top atoms.", "check_against_measurements": {"summary": "Against published spectra of 18 monolayers on clean conductors (such as those of Bruix et al.), hole barriers were 0.20 eV off (root mean square, and 0.64 at worst), and the change from one channel to another 0.13 eV off, while three monolayer transistors' electron barriers (Xing et al. and Liu et al.) were 0.16 to 0.63 eV under the calculated ones. The change from one contact to another is much less sure: in those spectra it was 0.23 eV off, no better than predicting no change (0.20), and in devices, mostly of thicker flakes that were calculated as one sheet, it was 0.34 eV off against 0.42, a gain that rests on one laboratory's series, with only 5 of 14 large calculated changes measured at half their size or more. One more measured contact gave no result, as its relaxation didn't settle. A later comparison, with one spectrum each of MoSSe, WSSe, PtTe₂, phosphorene, arsenene and PbI₂ (such as that of Sakano et al.), was worse: their hole barriers were 0.38 eV off (0.73 for phosphorene), and a change of channel 0.41 eV, against 0.73 for predicting none. Beyond those, only the dichalcogenides of Mo and W, PtSe₂, InSe and GaSe were compared. The other properties, the metallic compounds and most of the other contacts weren't.", "properties": {"electron barrier": {"bar": "missed, with an error of 0.23 eV in a change of contact in spectra, against 0.20 for predicting no change, though it met the bar in devices and, over all the spectra, for a change of channel", "least_change_taken_as_resolved": "0.45 eV"}, "hole barrier": {"bar": "missed, with an error of 0.23 eV in a change of contact in spectra, against 0.20 for predicting no change, though it met the bar in devices and, over all the spectra, for a change of channel", "least_change_taken_as_resolved": "0.45 eV"}}, "failed": {"a barrier's change between two contacts, against spectra": "an error in a change of 0.23 eV, against a bar of 0.40 and 0.20 for predicting no change, though it beat that against devices"}}, "limits": "This is an ideal, clean and static contact to an undoped sheet, unlike a metal that is evaporated straight onto one. The free sheet's edges are moved rigidly, which leaves out the contact's screening of the gap and the mixing of their states. Barriers read from transistors can be far lower. Only pure Fe, Co and Ni have spin, and no charge density wave is looked for, though a contact's free top layer can relax into one. A thin slab's work function and the change in its vacuum level swing with its thickness, and the sheet can settle differently on each slab. Here the two slabs' changes are 0.23 eV apart (5.5% of the work function).", "caution": "Some of these results are doubtful; see the notes after them.", "definitions": "The electron barrier is the sheet's conduction edge less the Fermi level, and the hole barrier the Fermi level less its valence edge. The spacing is between the two facing planes of atoms. The work of separation parts the two without letting either relax.", "free_sheet": {"structure": "ZrSe₃ type", "lattice_A": [3.761, 5.448], "ionisation_energy_eV": 5.752, "electron_affinity_eV": 4.528}, "values": {"electron_barrier_eV": 0.662, "hole_barrier_eV": 0.562, "work_function_of_slab_underside_eV": 4.227, "vacuum_level_change_on_adding_sheet_eV": 0.99, "rigid_work_of_separation_J_per_m2": 0.42, "spacing_between_outer_planes_A": 3.35}, "cells": [{"contact_thickness": "8 planes", "contact_strains": [0.0342, 0.0105], "area_A2": 122.95, "weight": 0.5, "values": {"electron_barrier_eV": 0.667, "hole_barrier_eV": 0.556, "work_function_of_slab_underside_eV": 4.111, "vacuum_level_change_on_adding_sheet_eV": 1.106, "rigid_work_of_separation_J_per_m2": 0.385, "spacing_between_outer_planes_A": 3.356}, "largest_force_eV_per_A": 0.03, "structure_from_learned_potential": {"cell_A": [[7.522, 5.448, 0.0], [-7.522, 10.897, 0.0], [0.0, 0.0, 32.9]], "symbols": ["Zr", "Zr", "Se", "Se", "Se", "Se", "Se", "Se", "Zr", "Zr", "Se", "Se", "Se", "Se", "Se", "Se", "Zr", "Zr", "Se", "Se", "Se", "Se", "Se", "Se", "Zr", "Zr", "Se", "Se", "Se", "Se", "Se", "Se", "Zr", "Zr", "Se", "Se", "Se", "Se", "Se", "Se", "Zr", "Zr", "Se", "Se", "Se", "Se", "Se", "Se", "Sb", "Sb", "Sb", "Sb", "Sb", "Sb", "Sb", "Sb", "Sb", "Sb", "Sb", "Sb", "Sb", "Sb", "Sb", "Sb", "Sb", "Sb", "Sb", "Sb", "Sb", "Sb", "Sb", "Sb", "Sb", "Sb", "Sb", "Sb", "Sb", "Sb", "Sb", "Sb", "Sb", "Sb", "Sb", "Sb", "Sb", "Sb", "Sb", "Sb", "Sb", "Sb", "Sb", "Sb", "Sb", "Sb", "Sb", "Sb"], "positions_A": [[-2.31, 13.3, 24.25], [-0.425, 16.03, 21.286], [-2.294, 14.866, 19.621], [-0.432, 14.464, 25.893], [-2.318, 17.221, 19.652], [-0.428, 17.563, 25.871], [-2.307, 16.025, 23.256], [-0.431, 18.753, 22.261], [-2.311, 18.747, 24.26], [-0.44, 21.474, 21.3], [-2.312, 20.301, 19.638], [-0.43, 19.91, 25.899], [-2.332, 22.658, 19.659], [-0.434, 23.013, 25.874], [-2.316, 21.471, 23.263], [-0.432, 24.199, 22.261], [1.447, 7.851, 24.259], [3.318, 10.58, 21.297], [1.451, 9.396, 19.647], [3.327, 9.014, 25.9], [1.433, 11.752, 19.625], [3.326, 12.118, 25.871], [1.443, 10.577, 23.258], [3.33, 13.304, 22.255], [1.448, 13.3, 24.251], [3.327, 16.027, 21.28], [1.459, 14.857, 19.611], [3.326, 14.465, 25.894], [1.447, 17.208, 19.634], [3.333, 17.564, 25.867], [1.454, 16.025, 23.252], [3.331, 18.754, 22.255], [1.452, 18.749, 24.254], [3.334, 21.478, 21.295], [1.464, 20.296, 19.641], [3.331, 19.91, 25.894], [1.428, 22.654, 19.652], [3.33, 23.012, 25.875], [1.451, 21.473, 23.259], [3.33, 24.2, 22.264], [5.207, 13.299, 24.255], [7.084, 16.031, 21.286], [5.22, 14.858, 19.611], [7.086, 14.464, 25.897], [5.197, 17.212, 19.634], [7.09, 17.565, 25.868], [5.208, 16.024, 23.25], [7.092, 18.754, 22.253], [3.902, 2.803, 16.154], [0.138, 0.082, 16.147], [1.405, 6.451, 16.15], [-2.354, 3.718, 16.148], [-1.108, 10.066, 16.155], [-4.872, 7.342, 16.159], [1.059, 3.522, 16.161], [4.816, 6.245, 16.156], [-1.444, 7.145, 16.154], [2.318, 9.864, 16.148], [-3.955, 10.78, 16.156], [-0.194, 13.504, 16.162], [-4.223, 10.562, 13.306], [-0.462, 13.286, 13.306], [0.792, 3.298, 13.306], [4.553, 6.022, 13.306], [-1.715, 6.93, 13.306], [2.046, 9.654, 13.306], [0.428, 0.31, 13.296], [4.189, 3.034, 13.296], [-2.08, 3.942, 13.296], [1.681, 6.666, 13.296], [-4.587, 7.574, 13.296], [-0.826, 10.298, 13.296], [-4.684, 7.504, 9.846], [-0.923, 10.228, 9.846], [0.33, 0.239, 9.846], [4.092, 2.964, 9.846], [-2.177, 3.872, 9.846], [1.584, 6.596, 9.846], [-0.034, 13.596, 9.844], [-3.795, 10.872, 9.844], [4.981, 6.332, 9.844], [1.22, 3.608, 9.844], [2.474, 9.964, 9.844], [-1.288, 7.24, 9.844], [2.376, 9.894, 7.008], [-1.385, 7.169, 7.008], [-0.131, 13.526, 7.008], [-3.892, 10.802, 7.008], [4.884, 6.261, 7.008], [1.123, 3.537, 7.008], [-0.496, 10.538, 7.0], [-4.257, 7.814, 7.0], [4.519, 3.273, 7.0], [0.758, 0.549, 7.0], [2.012, 6.906, 7.0], [-1.749, 4.181, 7.0]]}, "structure_after_dft": {"cell_A": [[7.522, 5.448, 0.0], [-7.522, 10.897, 0.0], [0.0, 0.0, 32.9]], "symbols": ["Zr", "Zr", "Se", "Se", "Se", "Se", "Se", "Se", "Zr", "Zr", "Se", "Se", "Se", "Se", "Se", "Se", "Zr", "Zr", "Se", "Se", "Se", "Se", "Se", "Se", "Zr", "Zr", "Se", "Se", "Se", "Se", "Se", "Se", "Zr", "Zr", "Se", "Se", "Se", "Se", "Se", "Se", "Zr", "Zr", "Se", "Se", "Se", "Se", "Se", "Se", "Sb", "Sb", "Sb", "Sb", "Sb", "Sb", "Sb", "Sb", "Sb", "Sb", "Sb", "Sb", "Sb", "Sb", "Sb", "Sb", "Sb", "Sb", "Sb", "Sb", "Sb", "Sb", "Sb", "Sb", "Sb", "Sb", "Sb", "Sb", "Sb", "Sb", "Sb", "Sb", "Sb", "Sb", "Sb", "Sb", "Sb", "Sb", "Sb", "Sb", "Sb", "Sb", "Sb", "Sb", "Sb", "Sb", "Sb", "Sb"], "positions_A": [[-2.311, 13.312, 24.189], [-0.444, 16.042, 21.234], [-2.302, 14.78, 19.662], [-0.433, 14.484, 25.822], [-2.31, 17.293, 19.64], [-0.431, 17.584, 25.832], [-2.304, 16.039, 23.239], [-0.429, 18.76, 22.222], [-2.313, 18.76, 24.204], [-0.465, 21.48, 21.259], [-2.321, 20.198, 19.705], [-0.43, 19.933, 25.831], [-2.316, 22.723, 19.641], [-0.44, 23.034, 25.829], [-2.325, 21.488, 23.247], [-0.434, 24.208, 22.22], [1.444, 7.86, 24.202], [3.34, 10.586, 21.239], [1.441, 9.428, 19.574], [3.325, 9.037, 25.83], [1.438, 11.783, 19.636], [3.323, 12.139, 25.828], [1.439, 10.581, 23.215], [3.322, 13.311, 22.209], [1.446, 13.309, 24.191], [3.351, 16.035, 21.229], [1.444, 14.894, 19.566], [3.323, 14.488, 25.823], [1.46, 17.248, 19.645], [3.334, 17.585, 25.827], [1.452, 16.032, 23.215], [3.324, 18.76, 22.213], [1.451, 18.758, 24.201], [3.362, 21.479, 21.251], [1.448, 20.346, 19.58], [3.334, 19.933, 25.825], [1.444, 22.699, 19.715], [3.326, 23.033, 25.833], [1.45, 21.475, 23.227], [3.325, 24.206, 22.224], [5.203, 13.313, 24.196], [7.059, 16.03, 21.232], [5.2, 14.765, 19.648], [7.084, 14.486, 25.829], [5.211, 17.279, 19.628], [7.088, 17.584, 25.822], [5.205, 16.038, 23.231], [7.094, 18.76, 22.208], [3.908, 2.796, 16.29], [0.136, 0.076, 16.268], [1.405, 6.445, 16.266], [-2.348, 3.714, 16.282], [-1.098, 10.067, 16.284], [-4.857, 7.346, 16.292], [1.091, 3.548, 16.096], [4.845, 6.261, 16.099], [-1.421, 7.174, 16.09], [2.353, 9.903, 16.083], [-3.918, 10.801, 16.092], [-0.162, 13.531, 16.096], [-4.223, 10.562, 13.236], [-0.462, 13.286, 13.236], [0.792, 3.298, 13.236], [4.553, 6.022, 13.236], [-1.715, 6.93, 13.236], [2.046, 9.654, 13.236], [0.428, 0.31, 13.406], [4.189, 3.034, 13.406], [-2.08, 3.942, 13.406], [1.681, 6.666, 13.406], [-4.587, 7.574, 13.406], [-0.826, 10.298, 13.406], [-4.684, 7.504, 10.004], [-0.923, 10.228, 10.004], [0.33, 0.239, 10.004], [4.092, 2.964, 10.004], [-2.177, 3.872, 10.004], [1.584, 6.596, 10.004], [-0.034, 13.596, 9.816], [-3.795, 10.872, 9.816], [4.981, 6.332, 9.816], [1.22, 3.608, 9.816], [2.474, 9.964, 9.816], [-1.288, 7.24, 9.816], [2.376, 9.894, 6.95], [-1.385, 7.169, 6.95], [-0.131, 13.526, 6.95], [-3.892, 10.802, 6.95], [4.884, 6.261, 6.95], [1.123, 3.537, 6.95], [-0.496, 10.538, 7.15], [-4.257, 7.814, 7.15], [4.519, 3.273, 7.15], [0.758, 0.549, 7.15], [2.012, 6.906, 7.15], [-1.749, 4.181, 7.15]]}}, {"contact_thickness": "10 planes", "contact_strains": [0.0342, 0.0105], "area_A2": 122.95, "weight": 0.5, "values": {"electron_barrier_eV": 0.657, "hole_barrier_eV": 0.567, "work_function_of_slab_underside_eV": 4.343, "vacuum_level_change_on_adding_sheet_eV": 0.874, "rigid_work_of_separation_J_per_m2": 0.454, "spacing_between_outer_planes_A": 3.343}, "largest_force_eV_per_A": 0.007, "structure_from_learned_potential": {"cell_A": [[7.522, 5.448, 0.0], [-7.522, 10.897, 0.0], [0.0, 0.0, 35.847]], "symbols": ["Zr", "Zr", "Se", "Se", "Se", "Se", "Se", "Se", "Zr", "Zr", "Se", "Se", "Se", "Se", "Se", "Se", "Zr", "Zr", "Se", "Se", "Se", "Se", "Se", "Se", "Zr", "Zr", "Se", "Se", "Se", "Se", "Se", "Se", "Zr", "Zr", "Se", "Se", "Se", "Se", "Se", "Se", "Zr", "Zr", "Se", "Se", "Se", "Se", "Se", "Se", "Sb", "Sb", "Sb", "Sb", "Sb", "Sb", "Sb", "Sb", "Sb", "Sb", "Sb", "Sb", "Sb", "Sb", "Sb", "Sb", "Sb", "Sb", "Sb", "Sb", "Sb", "Sb", "Sb", "Sb", "Sb", "Sb", "Sb", "Sb", "Sb", "Sb", "Sb", "Sb", "Sb", "Sb", "Sb", "Sb", "Sb", "Sb", "Sb", "Sb", "Sb", "Sb", "Sb", "Sb", "Sb", "Sb", "Sb", "Sb", "Sb", "Sb", "Sb", "Sb", "Sb", "Sb", "Sb", "Sb", "Sb", "Sb", "Sb", "Sb"], "positions_A": [[-0.828, 11.667, 27.206], [1.045, 14.394, 24.246], [-0.817, 13.223, 22.578], [1.051, 12.832, 28.845], [-0.846, 15.585, 22.602], [1.055, 15.934, 28.824], [-0.829, 14.392, 26.21], [1.056, 17.118, 25.208], [-0.827, 17.116, 27.208], [1.046, 19.841, 24.238], [-0.816, 18.664, 22.572], [1.054, 18.281, 28.845], [-0.835, 21.02, 22.584], [1.051, 21.383, 28.823], [-0.827, 19.84, 26.207], [1.053, 22.567, 25.212], [2.934, 6.22, 27.209], [4.819, 8.944, 24.238], [2.95, 7.767, 22.582], [4.814, 7.385, 28.847], [2.919, 10.125, 22.593], [4.813, 10.485, 28.82], [2.938, 8.943, 26.206], [4.812, 11.67, 25.207], [2.933, 11.667, 27.206], [4.809, 14.39, 24.246], [2.941, 13.218, 22.574], [4.81, 12.833, 28.846], [2.915, 15.58, 22.604], [4.816, 15.933, 28.822], [2.933, 14.39, 26.208], [4.816, 17.117, 25.206], [2.934, 17.116, 27.206], [4.804, 19.845, 24.246], [2.949, 18.671, 22.574], [4.813, 18.281, 28.844], [2.918, 21.03, 22.6], [4.814, 21.382, 28.824], [2.931, 19.84, 26.208], [4.816, 22.567, 25.212], [6.694, 11.669, 27.207], [8.581, 14.39, 24.246], [6.709, 13.198, 22.601], [8.573, 12.834, 28.847], [6.676, 15.562, 22.581], [8.575, 15.932, 28.82], [6.695, 14.392, 26.207], [8.574, 17.118, 25.205], [3.892, 2.785, 19.172], [0.123, 0.055, 19.191], [1.393, 6.432, 19.185], [-2.374, 3.706, 19.165], [-1.114, 10.094, 19.167], [-4.875, 7.351, 19.17], [1.071, 3.539, 19.14], [4.828, 6.26, 19.155], [-1.424, 7.186, 19.162], [2.33, 9.9, 19.151], [-3.945, 10.783, 19.146], [-0.186, 13.494, 19.141], [-4.223, 10.562, 16.227], [-0.462, 13.286, 16.227], [0.792, 3.298, 16.227], [4.553, 6.022, 16.227], [-1.715, 6.93, 16.227], [2.046, 9.654, 16.227], [0.428, 0.31, 16.227], [4.189, 3.034, 16.227], [-2.08, 3.942, 16.227], [1.681, 6.666, 16.227], [-4.587, 7.574, 16.227], [-0.826, 10.298, 16.227], [-4.684, 7.504, 13.12], [-0.923, 10.228, 13.12], [0.33, 0.239, 13.12], [4.092, 2.964, 13.12], [-2.177, 3.872, 13.12], [1.584, 6.596, 13.12], [-0.034, 13.596, 13.079], [-3.795, 10.872, 13.079], [4.981, 6.332, 13.079], [1.22, 3.608, 13.079], [2.474, 9.964, 13.079], [-1.288, 7.24, 13.079], [2.376, 9.894, 9.932], [-1.385, 7.169, 9.932], [-0.131, 13.526, 9.932], [-3.892, 10.802, 9.932], [4.884, 6.261, 9.932], [1.123, 3.537, 9.932], [-0.496, 10.538, 9.928], [-4.257, 7.814, 9.928], [4.519, 3.273, 9.928], [0.758, 0.549, 9.928], [2.012, 6.906, 9.928], [-1.749, 4.181, 9.928], [1.915, 6.835, 7.025], [-1.846, 4.111, 7.025], [-0.593, 10.467, 7.025], [-4.354, 7.743, 7.025], [-3.1, 14.099, 7.025], [-6.861, 11.375, 7.025], [-0.957, 7.479, 7.0], [2.804, 10.203, 7.0], [-3.464, 11.111, 7.0], [0.297, 13.836, 7.0], [1.55, 3.847, 7.0], [5.311, 6.571, 7.0]]}, "structure_after_dft": {"cell_A": [[7.522, 5.448, 0.0], [-7.522, 10.897, 0.0], [0.0, 0.0, 35.847]], "symbols": ["Zr", "Zr", "Se", "Se", "Se", "Se", "Se", "Se", "Zr", "Zr", "Se", "Se", "Se", "Se", "Se", "Se", "Zr", "Zr", "Se", "Se", "Se", "Se", "Se", "Se", "Zr", "Zr", "Se", "Se", "Se", "Se", "Se", "Se", "Zr", "Zr", "Se", "Se", "Se", "Se", "Se", "Se", "Zr", "Zr", "Se", "Se", "Se", "Se", "Se", "Se", "Sb", "Sb", "Sb", "Sb", "Sb", "Sb", "Sb", "Sb", "Sb", "Sb", "Sb", "Sb", "Sb", "Sb", "Sb", "Sb", "Sb", "Sb", "Sb", "Sb", "Sb", "Sb", "Sb", "Sb", "Sb", "Sb", "Sb", "Sb", "Sb", "Sb", "Sb", "Sb", "Sb", "Sb", "Sb", "Sb", "Sb", "Sb", "Sb", "Sb", "Sb", "Sb", "Sb", "Sb", "Sb", "Sb", "Sb", "Sb", "Sb", "Sb", "Sb", "Sb", "Sb", "Sb", "Sb", "Sb", "Sb", "Sb", "Sb", "Sb"], "positions_A": [[-0.827, 11.702, 27.127], [1.011, 14.424, 24.168], [-0.828, 13.126, 22.583], [1.052, 12.878, 28.758], [-0.826, 15.741, 22.601], [1.053, 15.976, 28.759], [-0.832, 14.426, 26.168], [1.062, 17.151, 25.151], [-0.826, 17.15, 27.126], [1.014, 19.878, 24.159], [-0.824, 18.576, 22.583], [1.054, 18.326, 28.758], [-0.826, 21.18, 22.581], [1.053, 21.425, 28.759], [-0.825, 19.876, 26.169], [1.062, 22.599, 25.15], [2.936, 6.254, 27.131], [4.86, 8.979, 24.161], [2.952, 7.807, 22.538], [4.818, 7.429, 28.759], [2.937, 10.162, 22.565], [4.816, 10.528, 28.759], [2.938, 8.977, 26.139], [4.807, 11.703, 25.154], [2.934, 11.702, 27.133], [4.851, 14.428, 24.168], [2.939, 13.242, 22.567], [4.816, 12.877, 28.76], [2.922, 15.599, 22.556], [4.816, 15.975, 28.757], [2.934, 14.426, 26.142], [4.809, 17.153, 25.148], [2.934, 17.151, 27.131], [4.84, 19.881, 24.162], [2.932, 18.694, 22.558], [4.816, 18.325, 28.759], [2.926, 21.05, 22.541], [4.816, 21.424, 28.759], [2.932, 19.876, 26.138], [4.809, 22.6, 25.15], [6.696, 11.704, 27.128], [8.552, 14.418, 24.162], [6.695, 13.106, 22.608], [8.577, 12.878, 28.759], [6.696, 15.735, 22.59], [8.574, 15.976, 28.76], [6.7, 14.427, 26.166], [8.581, 17.147, 25.15], [3.888, 2.781, 19.211], [0.12, 0.046, 19.26], [1.38, 6.412, 19.231], [-2.359, 3.701, 19.223], [-1.1, 10.078, 19.248], [-4.886, 7.347, 19.203], [1.076, 3.536, 19.188], [4.851, 6.272, 19.202], [-1.41, 7.189, 19.231], [2.354, 9.907, 19.182], [-3.917, 10.793, 19.177], [-0.184, 13.506, 19.207], [-4.223, 10.562, 16.285], [-0.462, 13.286, 16.285], [0.792, 3.298, 16.285], [4.553, 6.022, 16.285], [-1.715, 6.93, 16.285], [2.046, 9.654, 16.285], [0.428, 0.31, 16.293], [4.189, 3.034, 16.293], [-2.08, 3.942, 16.293], [1.681, 6.666, 16.293], [-4.587, 7.574, 16.293], [-0.826, 10.298, 16.293], [-4.684, 7.504, 13.171], [-0.923, 10.228, 13.171], [0.33, 0.239, 13.171], [4.092, 2.964, 13.171], [-2.177, 3.872, 13.171], [1.584, 6.596, 13.171], [-0.034, 13.596, 13.107], [-3.795, 10.872, 13.107], [4.981, 6.332, 13.107], [1.22, 3.608, 13.107], [2.474, 9.964, 13.107], [-1.288, 7.24, 13.107], [2.376, 9.894, 9.964], [-1.385, 7.169, 9.964], [-0.131, 13.526, 9.964], [-3.892, 10.802, 9.964], [4.884, 6.261, 9.964], [1.123, 3.537, 9.964], [-0.496, 10.538, 9.976], [-4.257, 7.814, 9.976], [4.519, 3.273, 9.976], [0.758, 0.549, 9.976], [2.012, 6.906, 9.976], [-1.749, 4.181, 9.976], [1.915, 6.835, 7.078], [-1.846, 4.111, 7.078], [-0.593, 10.467, 7.078], [-4.354, 7.743, 7.078], [-3.1, 14.099, 7.078], [-6.861, 11.375, 7.078], [-0.957, 7.479, 7.028], [2.804, 10.203, 7.028], [-3.464, 11.111, 7.028], [0.297, 13.836, 7.028], [1.55, 3.847, 7.028], [5.311, 6.571, 7.028]]}}], "notes_on_the_results": {"notes": ["in the first cell, the slab no longer has its crystal's structure, since two of its planes that were built 0.21 Å apart have changed places, and lie 0.20 Å apart", "in the second cell, the slab no longer has its crystal's structure, since two of its planes that were built 0.21 Å apart are now nearly level (0.01 Å apart)", "a bond in the sheet has changed by over 10%, so the barriers only say where the free sheet's edges would lie"]}, "run_times": ["starting structure from the learned potential PET-MAD, 2 runs (96 to 108 atoms): 51 to 53 s each on 16 vCPUs (AMD EPYC).", "r²SCAN+rVV10 relaxation in our DFT code, 3 runs (96 to 108 atoms): 1,527 to 5,910 s each on 60 vCPUs (AMD EPYC, Intel Xeon).", "r²SCAN+rVV10 single point in our DFT code, 2 runs (96 to 108 atoms): 151 to 205 s each on 60 vCPUs (AMD EPYC).", "r²SCAN+rVV10 single points on the whole and its two parts in our DFT code, 2 runs (96 to 108 atoms): 215 to 227 s each on 60 vCPUs (AMD EPYC).", "single point in r²SCAN+rVV10, in our DFT code, 2 runs (48 to 60 atoms): 31 to 71 s each on 16 vCPUs (AMD EPYC)."]}